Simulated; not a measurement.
{"formula": "Y6PuO12", "space_group": "R-3", "property": "effective masses", "method": {"name": "r²SCAN without spin–orbit coupling or phonons, as the bare bands' conductivity masses, averaged over each edge's carriers at 300 K", "program": "The DFT code and BoltzTraP2 26.3.1"}, "notes": ["A carrier's mass is the harmonic mean over directions.", "The distance to the next band is the least at one k-point, among the states within 0.1 eV of the edge.", "The masses are averaged over magnetic domains.", "A density-of-states mass is that of one band with both spins which would hold as many carriers.", "The moments are held in their order, which a real crystal may have lost at 300 K. Another order, even of nearly the same energy, can halve or double a heavy mass.", "In reality an actinide's 5f bands are much changed by spin–orbit coupling and by correlation, which are left out, so the figures for any edge that is made of them are only a rough guide.", "Coordinates of k are in the reciprocal axes of the conventional cell.", "The remaining notes are on the crystal's structure and ground state.", "A partly filled 5f shell has several states in r²SCAN, and a calculation can end in one that is up to 0.1 eV per atom above the lowest, with another gap and another ranking of the magnetic orders.", "r²SCAN puts the filled 5f levels of plutonium too high and the empty ones too low, so the real gap may be much wider than r²SCAN's, as it was by 1.5 to 2 eV in our tests of three dioxides.", "r²SCAN can choose the wrong magnetic order, or give one to a crystal that really has none."], "caution": "Some of these results are doubtful; see the notes after them.", "structure": {"cell": {"a": 9.903, "c": 9.386}, "sites": [["Y", "18f", 0.0389, 0.252, 0.6419], ["Pu", "3a", 0, 0, 0], ["O", "18f", 0.0308, 0.2216, 0.3988], ["O", "18f", 0.0385, 0.1957, 0.8875]], "relaxed_in": "r²SCAN", "starting_structure": "a calculated one from the Alexandria database"}, "values": {"electron_mass_mₑ": 45, "electron_masses_by_direction_mₑ": {"in the ab plane": 44, "along c": 48}, "electron_density_of_states_mass_mₑ": 15, "effective_density_of_conduction_states_at_300_K_per_cm3": 1.5e+21, "conduction_bottom_at": "zone-boundary point k = (0.5, 0.5, 0)", "distance_to_the_next_conduction_band_of_its_spin_eV": 0.0, "distance_to_the_conduction_bottom_of_the_other_spin_eV": 0.61, "hole_mass_mₑ": 19, "hole_masses_by_direction_mₑ": {"in the ab plane": 23, "along c": 14}, "hole_density_of_states_mass_mₑ": 9.7, "effective_density_of_valence_states_at_300_K_per_cm3": 7.5e+20, "valence_top_at": "near k = (0.19, 0.28, 0.56)", "distance_to_the_next_valence_band_of_its_spin_eV": 0.63, "distance_to_the_valence_top_of_the_other_spin_eV": 0.78}, "ground_state": {"method": "r²SCAN", "program": "dft", "energy_above_hull_meV_per_atom": 0, "magnetic_order": "ferromagnetic", "kind_of_order_is_decided_in_this_method": false}, "notes_on_the_results": {"notes": ["HSE06 puts the conduction bottom at zone-boundary point k = (0, 1, 0.5), so the electrons' masses may differ from these.", "HSE06 puts the valence top at zone-boundary point k = (0, 1, 0.5), so the holes' masses may differ from these.", "The gap of these bands, 0.99 eV, is well under HSE06's, 2.78, so their edges may be other states than the real ones, or have other shapes.", "The remaining notes are on the crystal's structure and ground state.", "The ground state's moments on plutonium are the spins alone, without the orbital moments that spin–orbit coupling brings. The real moments on plutonium, and their order, may be quite different, or they may vanish.", "The magnetic order is undecided, since the lowest states are too close to rank with confidence.", "A distortion to a lower symmetry strains the crystal by up to 0.4% and shifts atoms by up to 0.03 Å, which is averaged out in the structure that is given."], "on_the_method": {"known_error": "We have no test on magnets or on bands as narrow as its electrons' and holes', whose masses depend strongly on the functional, and whose real carriers often hop as small polarons."}}, "run_times": {"this_property": ["r²SCAN single point with band energies, 5 runs (19 atoms, 168 k-points, spin-polarised): from 42 s (bands at 1 k-point) to 4.5 min (bands at 122 k-points) on 16 vCPUs, summing to 9.5 min.", "BoltzTraP2, band interpolation and Boltzmann transport (19 atoms, 3 bands, 191 irreducible k-points): 5 s on 4 vCPUs (AMD EPYC).", "Together these used 2.5 vCPU-hours."]}}